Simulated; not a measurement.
{"formula": "Nb3WS8", "space_group": "R3m", "property": "magnetic moments under pressure", "method": {"name": "r²SCAN+rVV10, from cells of slightly less and more volume with the shape and atoms relaxed, at 0 K", "program": "dft", "known_error": "In our tests of r²SCAN on three strongly magnetic metals, the net moment's fall with pressure was within 12% of the measured one in two of them, but three times too small in YFe₂, and in 29 crystals whose d ln m/d ln V was 1 or more, another meta-GGA found no magnetic order in half, and typically differed by a factor of two in the rest."}, "notes": ["Its molecules, chains or layers are only weakly bound to one another, so the modulus, and any slope per GPa, is rough.", "The values leave out spin–orbit coupling.", "The remaining notes are on the crystal's structure and ground state.", "r²SCAN+rVV10 can give a metal moments that are too large, or that the real one lacks, and can choose the wrong order."], "caution": "The crystal's structure or ground state is in some doubt; see the notes after the results.", "values": {"log_moment_slope_with_log_volume": 0.71, "hydrostatic_bulk_modulus_GPa": 39.2}, "structure": {"cell": {"a": 3.299, "c": 73.476}, "sites": [["Nb", "3a", 0, 0, 0], ["Nb", "3a", 0, 0, 0.2497], ["Nb", "3a", 0, 0, 0.4994], ["W", "3a", 0, 0, 0.7497], ["S", "3a", 0, 0, 0.0624], ["S", "3a", 0, 0, 0.1037], ["S", "3a", 0, 0, 0.312], ["S", "3a", 0, 0, 0.3548], ["S", "3a", 0, 0, 0.5617], ["S", "3a", 0, 0, 0.6044], ["S", "3a", 0, 0, 0.8113], ["S", "3a", 0, 0, 0.8541]], "relaxed_in": "r²SCAN+rVV10", "starting_structure": "a calculated one from the Materials Project"}, "ground_state": {"method": "r²SCAN+rVV10", "program": "dft", "energy_above_hull_meV_per_atom": 18, "magnetic_order": "ferromagnetic", "kind_of_order_is_decided_in_this_method": false}, "notes_on_the_results": {"notes": ["With 2% less and more volume (steps of 0.02 in ln V), and the shape and atoms relaxed, in the same magnetic order, the pressure changes by +0.88 and −0.69 GPa, which is a bulk modulus of 39.2 GPa. Each 1% of volume changes a by 0.11% and c by 0.78%.", "The integral of the spin density's size, which is 0.22 μB per atom, changes by −1.49% when squeezed and by +1.37% when stretched, so d ln m/d ln V is 0.71. The net moment changes by −0.031 and +0.028 μB per formula unit.", "The remaining notes are on the crystal's structure and ground state.", "The magnetic order is undecided, since the lowest states are too close to rank with confidence."]}, "run_times": {"this_property": ["r²SCAN+rVV10 relaxation in a fixed cell, 5 runs (12 atoms, 484 k-points, spin-polarised): from 34 s (3 steps) to 54 s (4 steps) on 16 vCPUs (AMD EPYC), summing to 3.6 min."]}}